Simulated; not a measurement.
{"formula": "Sc6Ni2Sb", "space_group": "Immm", "property": "magnetic ground state among collinear orders", "method": {"name": "r²SCAN", "program": "dft", "known_error": "On metals of V to Ni other than oxides and halides in our tests, it told rightly whether a magnet has a net moment or is an antiferromagnet in 82 of 96, made strong magnets' net moments 14% too large on average, and gave moments to 13 of 22 that have no magnetic order. Its competing phases and elements may have used any of our builds. Put on one zero, their energies agreed within 0.13 meV per atom in nine of ten, but about one magnetic run in fifty ended in another state."}, "notes": ["The moments are spins alone, and a site's is that within a sphere whose radius is about 0.4 of its atom's shortest bond.", "A label such as Sc2 counts that element's sites, in the structure's order.", "The values with spin–orbit coupling rest on a further run, with no atom moved and the spins started along c. All the others leave it out.", "The polarisation is averaged over about 0.1 eV.", "Moments that are too large can reverse the polarisation's sign, as they do in iron.", "In our tests r²SCAN made most magnetic metals' net moments too large, a few by over half. A weak moment can be several times too large, and even a large one may not be real."], "caution": "Some of these results are doubtful; see the notes after them.", "values": {"magnetic_order": "ferromagnetic", "kind_of_order_is_decided_in_this_method": true, "net_moment_μB_per_formula_unit": 0.72, "magnetisation_T": 0.045, "site_moments_μB": {"Sc2": 0.05, "Sc3": 0.07, "Ni1": 0.15, "Ni2": -0.04, "Sb2": 0.04}, "spin_polarisation_at_fermi_level_percent": 23, "with_spin_orbit": {"sizes_of_spin_moments_μB": {"Ni": {"from": 0.04, "to": 0.17}}, "net_spin_moment_μB_per_formula_unit": 0.78}, "without_it_on_the_same_k_points": {"sizes_of_spin_moments_μB": {"Ni": {"from": 0.04, "to": 0.17}}, "net_spin_moment_μB_per_formula_unit": 0.79}, "list_of_orders": [{"order": "parallel spins", "energy_meV_per_magnetic_atom": 0}, {"order": "no moments", "energy_meV_per_magnetic_atom": 11.6}]}, "structure": {"cell": {"a": 8.753, "b": 8.961, "c": 9.444}, "sites": [["Sc", "8l", 0, 0.2867, 0.2293], ["Sc", "8m", 0.1946, 0, 0.1748], ["Sc", "8n", 0.2966, 0.3173, 0], ["Ni", "4g", 0, 0.1464, 0], ["Ni", "4i", 0, 0, 0.37], ["Sb", "2b", 0, 0.5, 0.5], ["Sb", "2d", 0.5, 0, 0.5]], "relaxed_in": "r²SCAN", "starting_structure": "a calculated one from the Alexandria database"}, "ground_state": {"method": "r²SCAN", "program": "dft", "energy_above_hull_meV_per_atom": 50}, "notes_on_the_results": {"notes": ["By their coarse meshes of k-points, the list's energies can be several meV off.", "DFT often gives a metal weak moments that the real one lacks, so this one's may not be real.", "This is the lowest state found from nine collinear starts. The list's distances and energies, per magnetic atom, are from rougher runs with fewer k-points, on the structure relaxed from parallel spins. With the two compared states relaxed and with the full k-points, the best other state lies 9.8 meV per magnetic atom higher. Most of the moment lies outside the spheres of the atoms that count as magnetic, so these energies aren't couplings between those atoms' spins. The atoms that count as magnetic here are half of the Ni."]}}